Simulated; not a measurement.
{"formula": "Sc2Zn17", "space_group": "R-3m", "property": "optical response and colour of a metal", "method": {"name": "r²SCAN", "program": "dft", "known_error": "In our tests on 21 metals, its reflectance near 633 nm missed the measured one by 4 percentage points in the median, but by 19 to 28 in copper, TiN and AuAl₂, and in an earlier test by 38 in VN."}, "notes": ["The spectrum is that of independent particles, without local fields or spin–orbit coupling. The free electrons' damping isn't calculated, but taken as 0.1 eV. The transitions between bands are smeared by 0.1 eV, and their lifetimes, which would smooth peaks and dips, are left out.", "A reflectance is a flat surface's at normal incidence, and the colour is that of its mirror reflection in daylight. They and ε are means over polarisations. The film is free-standing and has that mean ε, and the sunlight is AM1.5G. The sphere is far smaller than the wavelength, and a value for a range is a mean over photon energy. The dip is the lowest clear local minimum from 390 to 750 nm, and its place is only rough.", "The lowest plasmon is taken as the first energy at which ε₁ rises through zero with an ε₂ under 2, or under 5 if that zero is sharp. The strongest peak of energy loss can lie far higher. Over 8 eV ε₁ often grazes zero, so the plasmon can be many eV wide, and another zero could have counted. Its energy hasn't been tested against measurement."], "values": {"unscreened_plasma_energy_of_free_electrons_eV": 4.24, "polarisation_of_plasmon_and_onset": "none, as they are those of the mean ε", "lowest_plasmon_eV": 12.67, "interband_onset_eV": null, "reflectance_percent": {"450 nm": 63, "550 nm": 57, "633 nm": 57, "650 nm": 58}, "permittivity_at_633_nm": {"ε1": 1.4, "ε2": 27}, "dip_in_reflectance": {"wavelength_nm": 580, "reflectance_percent": 56}, "interband_ε2": {"0.5 eV": 106, "0.75 eV": 73, "1 eV": 39, "1.25 eV": 26, "1.5 eV": 28, "2 eV": 26, "3 eV": 26, "5 eV": 5.0}, "colour_CIELAB": {"L*": 80, "a*": 1, "b*": -5, "C*": 5}, "sunlight_absorbed_by_an_opaque_piece_percent": 36, "daylight_through_a_10_nm_film_percent": 15, "width_of_hyperbolic_range_eV": 0.0, "absorption_of_a_small_sphere_in_water_um2_per_um3": {"400 to 700 nm": 8.9, "700 to 1350 nm": 4.6}, "mean_interband_ε2_from_800_to_2500_nm": 50}, "structure": {"cell": {"a": 8.725, "c": 12.877}, "sites": [["Sc", "6c", 0, 0, 0.332], ["Zn", "6c", 0, 0, 0.1007], ["Zn", "9d", 0.5, 0, 0.5], ["Zn", "18f", 0.302, 0, 0], ["Zn", "18h", 0.1615, 0.8385, 0.4855]], "relaxed_in": "r²SCAN", "starting_structure": "a calculated one from the Alexandria database"}, "ground_state": {"method": "r²SCAN", "program": "dft", "energy_above_hull_meV_per_atom": 0, "magnetic_order": "none"}, "notes_on_the_results": {"notes": ["The free electrons' plasma energy is 4.24 eV (4.2 across c and 4.3 along c). The mean ε₁ first rises through zero at 1.41 eV, but with an ε₂ of 27 that is too damped to count as a plasmon. The lowest zero that is sharp, or has little loss, is the plasmon at 12.67 eV.", "The mean ε₂ of the transitions between bands is already over 1 at 0.3 eV, the lowest energy that is looked at, so no onset is given. A clear window, in which it stays under 1 just above the plasmon, is looked for only where the plasmon lies under 5 eV.", "At 633 nm, by axis, ε is −0.37 + 28i across c and 4.8 + 25i along c. Depending on the polarisation, it reflects 59% across c and 54% along c, a contrast of 5 points.", "The absorption of a small sphere of it in water has no strong, clear peak between 0.5 and 5 eV, but rises to 50 μm² per μm³ by 5 eV. The sphere's plasmon needs ε₁ near −3.5 and a small ε₂.", "From 1.37 eV to 1.67 eV, ε₁ is negative for one polarisation and positive for another, and that is the widest of several such stretches. But to count as hyperbolic it has to be larger in size than ε₂ in both, and no such range is 0.05 eV wide. Within that stretch it comes nearest at 1.43 eV, where ε is 1.8 + 28i across c and −1.7 + 27i along c."]}, "run_times": {"this_property": ["r²SCAN single point with independent-particle optics (19 atoms, 200 k-points, 210 bands, k·p interpolation between the k-points): 4.9 min on 4 vCPUs (AMD EPYC)."]}}